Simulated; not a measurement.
{"formula": "K3Rh2IrSe6", "space_group": "C2/m", "property": "relaxed structure and formation energy", "method": {"name": "r²SCAN", "program": "dft", "known_error": "On compounds other than oxides and halides in our tests, it missed measured formation enthalpies by 0.06 eV per atom and volumes by 1.6% on average. Its competing phases and elements may have used any of our builds. Put on one zero, their energies agreed within 0.13 meV per atom in nine of ten, but about one magnetic run in fifty ended in another state."}, "notes": ["A learned potential took the relaxation's first steps, and DFT finished it. No distortion of lower symmetry was looked for, except any that an order of spins or orbitals brings, so the crystal may be unstable against one.", "The values with spin–orbit coupling rest on a further run, with no atom moved. All the others leave it out.", "The hull is built from a list of measured and predicted phases of these elements, in the same method. Most of those were relaxed by a learned potential and then loosely by DFT, which in a few left the potential's cell as it was.", "In our tests the cohesive energies of 22 transition metals missed by 0.4 eV per atom on average, and a compound carries its elements' errors in proportion.", "A label such as K1 counts that element's sites, in the structure's order.", "The formation energy is relative to bcc K, fcc Rh, fcc Ir and trigonal Se.", "Our list of phases has no other structure of this formula, so none was compared."], "structure": {"cell": {"a": 6.687, "b": 11.58, "c": 7.432, "beta": 107.45}, "sites": [["K", "2a", 0, 0, 0], ["K", "4g", 0, 0.3331, 0], ["Rh", "4h", 0, 0.1667, 0.5], ["Ir", "2d", 0, 0.5, 0.5], ["Se", "4i", 0.2237, 0, 0.6703], ["Se", "8j", 0.2233, 0.3335, 0.6703]], "relaxed_in": "r²SCAN", "before_relaxation": {"source": "a calculated one from the Alexandria database", "space_group": "C2/m", "cell": {"a": 6.775, "b": 11.732, "c": 7.433, "beta": 107.69}, "sites": [["K", "2a", 0, 0, 0], ["K", "4g", 0, 0.3329, 0], ["Rh", "4h", 0, 0.1666, 0.5], ["Ir", "2d", 0, 0.5, 0.5], ["Se", "4i", 0.2231, 0, 0.6678], ["Se", "8j", 0.2223, 0.3336, 0.6677]]}}, "values": {"formation_energy_eV_per_atom": -0.837, "energy_above_hull_meV_per_atom": 3, "cohesive_energy_eV_per_atom": 3.81, "band_gap_eV": 1.06, "gap_is_direct": false, "least_direct_gap_eV": 1.24, "density_g_per_cm3": 5.98, "volume_Å3_per_atom": 22.88, "magnetic_order": "none", "formation_energy_with_spin_orbit_eV_per_atom": -0.834, "band_gap_with_spin_orbit_eV": 1.01, "least_direct_gap_with_spin_orbit_eV": 1.17, "dimensions_of_bonding": 3, "is_polar": false, "nearest_neighbours_Å": {"Ir–Se": 2.53, "Rh–Se": 2.54, "K–Se": 3.23}, "neighbours": {"K1": "6 Se at 3.23 Å", "K2": "6 Se at 3.23 Å", "Rh": "6 Se at 2.54 Å [RhSe₆ octahedron, angles 81 to 99°]", "Ir": "6 Se at 2.53 Å [IrSe₆ octahedron, angles 81 to 99°]", "Se1": "1 Ir at 2.53 Å, 2 Rh at 2.54 Å and 3 K at 3.23 Å", "Se2": "1 Ir at 2.53 Å, 2 Rh at 2.54 Å and 3 K at 3.23 Å"}, "shortest_distances_of_other_pairs_Å": {"K–K": 3.86, "Rh–Ir": 3.86, "Rh–Rh": 3.86}, "lowest_mixture_of_other_formulas": [{"formula": "KRhSe2", "space_group": "P-3m1", "share_of_atoms": 0.667, "formation_energy_eV_per_atom": -0.872, "structure_is_from": "Alexandria"}, {"formula": "KIrSe2", "space_group": "P-3m1", "share_of_atoms": 0.333, "formation_energy_eV_per_atom": -0.774, "structure_is_from": "OQMD"}], "energy_above_that_mixture_meV_per_atom": 3}, "notes_on_the_results": {"notes": ["Through its 6 Se, Rh shares edges with 3 Rh and 3 Ir. Through its 6 Se, Ir shares edges with 6 Rh. That count leaves out K.", "No moments survive from a start with parallel spins.", "The band gap is indirect, from a point near k = (0.15, 0.44, 0.37) to a point near k = (0.52, 0, −0.47). The least direct gap lies at a point near k = (0.46, 0, −0.43). Here k is in the reciprocal axes of the conventional cell.", "At its size, the gap in r²SCAN is typically 20 to 40% too narrow, by our tests, and can be under half the real one."]}, "run_times": {"relaxation_and_ground_state": ["The learned potential PET-MAD, first guess at the structure, which DFT may not use (12 atoms): 13 s on 4 vCPUs (AMD EPYC).", "r²SCAN single point, 2 runs (12 atoms): 10 s (3×3×3 k-mesh) and 28 s (32 k-points, spin-polarised) on 4 vCPUs (Intel Xeon).", "r²SCAN single point (12 atoms, 180 k-points): 11 s on 16 vCPUs (Intel Xeon).", "r²SCAN relaxation (12 atoms, 32 k-points, 5 steps): 21 s on 4 vCPUs (Intel Xeon).", "r²SCAN single point with band energies (12 atoms, 32 k-points, bands at 85 k-points): 20 s on 16 vCPUs (Intel Xeon).", "r²SCAN single point with band energies, 3 runs (12 atoms, 32 k-points): from 23 s (bands at 15 k-points) to 29 s (bands at 57 k-points) on 4 vCPUs (Intel Xeon), summing to 76 s.", "r²SCAN+SOC single point with band energies (12 atoms, 3×3×3 k-mesh, bands at 14 k-points): 13 s on 16 vCPUs (Intel Xeon).", "Together these used 22 vCPU-minutes."]}}